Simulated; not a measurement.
{"formula": "LaZn3P3", "space_group": "P6_3/mmc", "property": "Bader charges", "method": {"name": "r²SCAN, with Bader's analysis of the density", "program": "our DFT code", "known_error": "In our tests on over 100 crystals, our DFT code's and VASP's mean charges of an element differed by 0.01 e in the median, and by about 0.3 e at most, in perchlorates, where our DFT code's match a calculation with all the electrons."}, "notes": ["Sites are numbered by element in the order of the structure's list, and are given only where an element's atoms differ by 0.05 e or more.", "A Bader charge is not an oxidation state: in a salt it's usually smaller, and in an alloy it also counts how the atoms share the space.", "Our own script averages the atoms' charges, and gives any maximum of the density on a bond between two like atoms of a non-metal or metalloid to those atoms."], "caution": "The crystal's structure or ground state is in some doubt; see the notes after the results.", "values": {"mean_charges_e": {"La": 1.66, "Zn": 0.66, "P": -1.21}, "charges_of_unlike_sites_e": {"P1": -0.99, "P2": -1.32}, "mean_basin_volumes_Å3": {"La": 20.9, "Zn": 14.8, "P": 26.0}}, "structure": {"cell": {"a": 4.048, "c": 20.195}, "sites": [["La", "2a", 0, 0, 0], ["Zn", "2c", "1/3", "2/3", 0.25], ["Zn", "4f", "1/3", "2/3", 0.6314], ["P", "2d", "1/3", "2/3", 0.75], ["P", "4f", "1/3", "2/3", 0.09]], "relaxed_in": "r²SCAN", "starting_structure": "a calculated one from the Materials Project"}, "ground_state": {"method": "r²SCAN", "program": "our DFT code", "energy_above_hull_meV_per_atom": 7, "magnetic_order": "none"}, "notes_on_the_results": {"notes": ["The remaining notes are on the crystal's structure and ground state.", "The crystal lies 7 meV per atom above another structure of this formula, one built by analogy with a form of LaZn₃As₃, in space group Pnma.", "In r²SCAN, a gap as narrow as this crystal's is often half the real one, or less."]}, "run_times": {"this_property": ["Our DFT code, r²SCAN single point with Bader charges (14 atoms, 162 k-points): 24 s on 4 vCPUs (AMD EPYC)."]}}